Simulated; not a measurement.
{"material": "amorphous SiO₂/largely crystalline HfO₂ with an oxide layer of 50% P and 50% Zr", "family": "dipole layers between amorphous silica and largely crystalline hafnia", "design": {"dopant": "Zr", "codopant": "P", "share": 50}, "added_cations_1e14_per_cm2": {"P": 3.63, "Zr": 3.63}, "method": "Learned potentials made this structure. NEP89 quenched the two films, and PET-MAD relaxed them, and then, with every mass set to 25 u, melted the middle of the stack at 5000 K, held it at 3200 K for 4.5 ps, cooled it to 1400 K in 9 ps and then to 100 K, and relaxed it. r²SCAN at 500 eV (PAW, Γ point, dipole correction) then relaxed it for up to 12 steps, towards 0.12 eV/Å. Atoms tagged 0 stayed where the potentials put them, and those tagged 2 moved as one body. The undoped stacks' and crystalline oxides' values were calculated beforehand in the DFT code, with the same PAW files. A threshold shift is the vacuum step of a blank, which is the same stack with a layer of HfO₂, less this stack's. In trials with P alone, no chain of bonds joined the silica to the hafnia in 3 of 16 cells. The shift of such a cell is that of two separate faces with the oxide between them, and not of a bonded gate stack.", "check_against_measurements": "This method missed its check: for six elements, differences between mean shifts were 0.32 V off, where 0.25 was allowed and predicting no change gives 0.44. That supports a large change's direction, and not its size. The other quantities are unchecked. No measured shift was compared for P. No measured shift was compared for Zr.", "limits": "There is no silicon channel, gate metal or fixed charge, and the layer was put at the interface by hand. The potentials have no explicit long-range electrostatics. PET-MAD's energies favour large dipoles more than r²SCAN's do, so it probably exaggerates differences between layers. The slab's free faces can set its gap. The melt's height is fixed by an assumed volume for each oxide, which the added thickness mostly repeats.", "note": "This is one small glass. Its step scatters from glass to glass by 0.6 to 1.2 V, depending on the layer, so only the mean of many is a prediction. A state's shares are as the DFT code divides it among the atoms, and another division would give other shares.", "zero_of_the_shifts": "The blank only adds HfO₂ to HfO₂, which should shift nothing, yet its vacuum step lies 0.26 ± 0.05 V from that of the stack with no layer, for an unknown cause. So the zero of these shifts is unsure by about that much, and those from the blank were mostly more negative than the measured ones.", "threshold_shift_of_all_cells_V": {"mean": -0.347, "standard_error": 0.082, "cells": 127, "mean_from_the_stack_with_no_layer": -0.082}, "r2SCAN": {"vacuum_step_hafnia_less_silica_eV": -1.746, "slab_gap_eV": 3.759, "highest_filled_state_shares": {"O": 0.95, "Si": 0.0, "Hf": 0.04, "Zr": 0.0, "P": 0.0}, "lowest_empty_state_shares": {"O": 0.41, "Si": 0.0, "Hf": 0.59, "Zr": 0.0, "P": 0.0}, "threshold_shift_V": 0.796, "largest_force_left_eV_per_angstrom": 0.097, "dopants": {"P": {"effective_coordination_number": 3.97, "oxygen_bond_angstrom": 1.54, "share_of_its_oxygens_on_Si": 0.19, "share_of_its_oxygens_on_Hf": 0.44}, "Zr": {"effective_coordination_number": 5.2, "oxygen_bond_angstrom": 2.074, "share_of_its_oxygens_on_Si": 0.26, "share_of_its_oxygens_on_Hf": 0.37}}, "Si_O_Si_bridges": 44, "oxygens_on_one_Si": 8, "O_O_bonds": 0}, "structure_from_the_learned_potentials": {"cell_angstrom": [10.5, 10.5, 30.0], "elements": "O O O O Si O O Si O O O Si O O Si O O Si O O O O O O O O O O Si O Si O Si O O Si O Si O O O O Si O Si O O Si O O Si Si Si O O Si O O O O O Si Si O Si Si O Si Si Si O O O O O O O O O O Hf Hf Hf Hf Hf O Hf O O Hf Hf O O O O O O O O Hf O O O Hf Hf O Hf O O Hf Hf O Hf O O Hf O O O O O O Hf O O Hf Hf Hf O O Hf Hf Hf O Hf O O O O O O O O O Zr P O O Zr O O O O Zr O O O O P O O O O Zr O O O O P P", "tags": "01000010101100001000110010110110011101110110101010101000111111100011011021212121222121112212122222112212122111122221211112211211211122221111122111111111111111111111111111", "positions_angstrom": [[1.927, 1.31, 7.729], [8.93, 5.359, 11.616], [3.949, 4.829, 5.958], [0.362, 1.265, 5.608], [1.901, 1.433, 6.096], [4.692, 8.739, 5.474], [4.75, 8.045, 14.644], [2.369, 4.428, 6.088], [2.252, 1.836, 11.842], [0.579, 6.617, 7.532], [0.829, 6.552, 11.87], [5.665, 8.024, 11.386], [9.398, 4.539, 7.309], [5.057, 4.369, 8.158], [8.849, 8.543, 6.153], [2.846, 0.21, 5.582], [10.338, 7.955, 13.888], [0.757, 1.27, 8.845], [10.086, 7.746, 5.432], [2.122, 8.178, 5.953], [9.25, 10.082, 11.602], [6.543, 4.658, 10.49], [7.41, 8.107, 5.521], [7.438, 3.297, 8.534], [5.177, 2.6, 9.984], [5.612, 6.641, 6.767], [5.117, 8.09, 9.843], [1.201, 9.094, 11.981], [5.364, 5.053, 6.728], [0.784, 4.084, 11.909], [3.466, 1.532, 12.87], [6.166, 9.104, 7.592], [8.04, 3.655, 7.057], [3.966, 2.92, 13.506], [0.124, 5.205, 9.633], [8.677, 8.043, 9.268], [9.86, 1.13, 8.041], [9.808, 1.872, 14.137], [4.634, 0.884, 11.958], [0.601, 2.439, 9.951], [2.357, 2.89, 5.534], [7.741, 9.276, 9.72], [7.568, 5.815, 10.879], [6.804, 4.389, 6.246], [0.834, 2.517, 11.576], [1.598, 4.3, 7.543], [6.515, 9.303, 11.93], [5.981, 8.136, 6.284], [7.086, 1.071, 10.929], [1.528, 5.65, 5.333], [5.473, 1.162, 10.624], [9.491, 1.085, 6.454], [6.056, 3.73, 9.275], [8.904, 10.156, 6.002], [3.611, 9.394, 7.78], [0.962, 7.053, 6.014], [2.984, 0.521, 14.043], [10.072, 8.173, 10.074], [7.989, 6.611, 9.528], [0.857, 10.439, 9.79], [6.664, 6.814, 11.763], [7.701, 10.093, 11.119], [1.067, 7.753, 12.893], [8.875, 8.168, 7.728], [4.966, 9.235, 8.671], [0.256, 5.11, 8.047], [4.274, 7.748, 12.209], [0.02, 5.321, 11.24], [3.306, 9.262, 6.18], [0.109, 9.498, 10.858], [5.075, 0.116, 9.476], [8.444, 2.309, 6.234], [2.561, 6.63, 24.605], [1.783, 1.212, 17.977], [2.557, 1.381, 24.608], [5.334, 5.276, 16.566], [6.059, 9.07, 24.664], [9.711, 10.266, 21.009], [4.306, 1.42, 22.654], [3.106, 9.423, 16.866], [9.56, 5.259, 23.133], [4.309, 2.673, 24.238], [0.81, 7.922, 24.235], [7.975, 3.52, 20.541], [7.808, 7.923, 24.235], [9.553, 4.717, 21.149], [0.863, 8.483, 20.889], [7.366, 6.701, 17.406], [7.808, 1.423, 22.653], [0.809, 2.672, 24.236], [0.945, 0.984, 19.884], [2.56, 9.07, 24.667], [9.89, 7.714, 16.862], [0.811, 4.144, 22.847], [0.805, 1.421, 22.652], [2.56, 3.822, 24.665], [9.558, 6.627, 24.606], [7.806, 6.672, 22.651], [2.437, 7.447, 13.779], [1.182, 8.427, 17.373], [6.057, 6.629, 24.605], [9.559, 3.818, 24.659], [10.139, 2.567, 19.916], [2.562, 0.009, 23.139], [0.774, 4.277, 20.154], [6.059, 1.38, 24.608], [6.059, 5.259, 23.134], [8.814, 3.206, 14.282], [9.582, 7.659, 20.544], [5.941, 5.646, 18.509], [4.184, 3.458, 20.794], [7.809, 9.396, 22.848], [6.059, 0.009, 23.138], [9.56, 9.067, 24.659], [6.06, 3.821, 24.662], [8.178, 8.979, 20.619], [4.307, 6.67, 22.648], [6.049, 9.82, 21.03], [4.553, 1.784, 19.517], [2.175, 10.307, 21.054], [2.232, 2.586, 20.13], [4.309, 4.143, 22.848], [4.309, 7.921, 24.235], [7.659, 9.64, 18.921], [0.264, 5.177, 16.28], [7.81, 2.673, 24.236], [9.17, 5.734, 17.507], [6.119, 0.424, 19.244], [4.309, 9.394, 22.849], [10.48, 5.611, 18.933], [3.244, 2.612, 18.171], [4.401, 8.206, 20.82], [9.561, 0.008, 23.136], [0.813, 9.395, 22.849], [2.56, 5.258, 23.135], [7.809, 4.145, 22.846], [4.402, 4.28, 18.963], [6.067, 4.18, 21.105], [9.103, 0.478, 14.547], [7.694, 4.769, 19.022], [0.793, 9.381, 19.05], [9.559, 1.376, 24.608], [0.808, 6.67, 22.651], [2.577, 7.59, 20.558], [6.326, 6.97, 15.637], [7.786, 3.995, 15.172], [5.386, 10.443, 17.309], [2.643, 4.782, 15.693], [9.369, 9.069, 15.178], [4.278, 9.323, 19.107], [2.629, 4.825, 21.08], [8.354, 4.031, 16.588], [5.641, 6.971, 20.015], [4.443, 3.982, 15.078], [3.636, 2.334, 16.256], [0.733, 9.806, 15.999], [4.41, 5.768, 13.821], [7.551, 8.42, 15.164], [1.693, 5.198, 16.795], [7.601, 5.47, 14.728], [6.435, 3.29, 15.034], [1.856, 4.173, 17.989], [7.325, 1.866, 19.704], [2.076, 0.859, 15.764], [0.657, 2.022, 15.047], [2.091, 6.612, 17.294], [5.077, 7.866, 17.252], [10.226, 1.858, 12.556], [3.976, 7.221, 13.65], [4.48, 9.226, 17.549]]}, "structure_after_r2SCAN": {"cell_angstrom": [10.5, 10.5, 30.0], "elements": "O O O O Si O O Si O O O Si O O Si O O Si O O O O O O O O O O Si O Si O Si O O Si O Si O O O O Si O Si O O Si O O Si Si Si O O Si O O O O O Si Si O Si Si O Si Si Si O O O O O O O O O O Hf Hf Hf Hf Hf O Hf O O Hf Hf O O O O O O O O Hf O O O Hf Hf O Hf O O Hf Hf O Hf O O Hf O O O O O O Hf O O Hf Hf Hf O O Hf Hf Hf O Hf O O O O O O O O O Zr P O O Zr O O O O Zr O O O O P O O O O Zr O O O O P P", "tags": "01000010101100001000110010110110011101110110101010101000111111100011011021212121222121112212122222112212122111122221211112211211211122221111122111111111111111111111111111", "positions_angstrom": [[1.927, 1.31, 7.729], [8.911, 5.376, 11.609], [3.949, 4.829, 5.958], [0.362, 1.265, 5.608], [1.901, 1.433, 6.096], [4.692, 8.739, 5.474], [4.691, 8.305, 14.613], [2.369, 4.428, 6.088], [2.226, 1.894, 11.892], [0.579, 6.617, 7.532], [0.777, 6.59, 11.91], [5.659, 8.039, 11.359], [9.398, 4.539, 7.309], [5.057, 4.369, 8.158], [8.849, 8.543, 6.153], [2.846, 0.21, 5.582], [10.353, 8.052, 13.946], [0.757, 1.27, 8.845], [10.086, 7.746, 5.432], [2.122, 8.178, 5.953], [9.246, 10.103, 11.596], [6.534, 4.658, 10.489], [7.41, 8.107, 5.521], [7.438, 3.297, 8.534], [5.168, 2.591, 9.953], [5.612, 6.641, 6.767], [5.121, 8.064, 9.816], [1.191, 9.12, 11.977], [5.364, 5.053, 6.728], [0.789, 4.131, 11.897], [3.472, 1.678, 12.902], [6.166, 9.104, 7.592], [8.04, 3.655, 7.057], [3.962, 3.096, 13.492], [0.12, 5.231, 9.634], [8.665, 8.063, 9.268], [9.86, 1.13, 8.041], [9.747, 2.005, 14.122], [4.63, 0.989, 12.0], [0.6, 2.438, 9.953], [2.357, 2.89, 5.534], [7.748, 9.316, 9.7], [7.545, 5.829, 10.877], [6.804, 4.389, 6.246], [0.812, 2.562, 11.579], [1.598, 4.3, 7.543], [6.506, 9.32, 11.898], [5.981, 8.136, 6.284], [7.076, 1.096, 10.932], [1.528, 5.65, 5.333], [5.46, 1.178, 10.643], [9.491, 1.085, 6.454], [6.055, 3.729, 9.272], [8.904, 10.156, 6.002], [3.611, 9.394, 7.78], [0.962, 7.053, 6.014], [3.007, 0.72, 14.124], [10.058, 8.181, 10.079], [7.958, 6.64, 9.533], [0.859, 10.434, 9.777], [6.635, 6.821, 11.768], [7.698, 10.121, 11.102], [1.038, 7.802, 12.911], [8.875, 8.168, 7.728], [4.966, 9.235, 8.671], [0.256, 5.11, 8.047], [4.258, 7.826, 12.188], [0.002, 5.358, 11.242], [3.306, 9.262, 6.18], [0.101, 9.509, 10.85], [5.058, 0.087, 9.532], [8.444, 2.309, 6.234], [2.552, 7.01, 24.624], [1.743, 1.522, 17.973], [2.547, 1.761, 24.627], [5.286, 5.474, 16.583], [6.049, 9.45, 24.683], [9.712, 10.632, 21.026], [4.296, 1.8, 22.673], [3.079, 9.688, 16.917], [9.55, 5.639, 23.153], [4.3, 3.053, 24.257], [0.801, 8.302, 24.255], [7.95, 3.844, 20.568], [7.798, 8.303, 24.255], [9.542, 5.037, 21.168], [0.861, 8.847, 20.919], [7.314, 6.909, 17.338], [7.799, 1.803, 22.672], [0.8, 3.052, 24.256], [0.918, 1.31, 19.869], [2.55, 9.451, 24.687], [9.838, 7.962, 16.89], [0.801, 4.524, 22.867], [0.796, 1.802, 22.671], [2.55, 4.202, 24.685], [9.548, 7.007, 24.625], [7.797, 7.052, 22.67], [2.43, 7.502, 13.766], [1.135, 8.685, 17.393], [6.048, 7.009, 24.625], [9.55, 4.198, 24.678], [10.118, 2.895, 19.901], [2.552, 0.389, 23.158], [0.748, 4.595, 20.15], [6.049, 1.76, 24.627], [6.049, 5.639, 23.154], [8.745, 3.329, 14.291], [9.578, 8.023, 20.61], [5.903, 5.936, 18.508], [4.163, 3.776, 20.822], [7.799, 9.776, 22.867], [6.05, 0.389, 23.157], [9.55, 9.447, 24.678], [6.05, 4.201, 24.682], [8.174, 9.346, 20.653], [4.297, 7.05, 22.668], [6.048, 10.166, 21.043], [4.526, 2.077, 19.527], [2.154, 10.67, 21.069], [2.208, 2.907, 20.134], [4.299, 4.524, 22.868], [4.299, 8.301, 24.255], [7.658, 9.951, 18.937], [0.234, 5.43, 16.264], [7.8, 3.053, 24.256], [9.128, 5.964, 17.48], [6.104, 0.736, 19.223], [4.3, 9.774, 22.868], [10.428, 5.914, 18.922], [3.218, 2.912, 18.195], [4.406, 8.543, 20.833], [9.551, 0.389, 23.155], [0.803, 9.775, 22.868], [2.55, 5.638, 23.155], [7.799, 4.525, 22.866], [4.379, 4.57, 18.991], [6.05, 4.504, 21.138], [9.044, 0.616, 14.543], [7.658, 5.061, 19.029], [0.786, 9.686, 19.058], [9.55, 1.757, 24.628], [0.798, 7.05, 22.67], [2.574, 7.951, 20.592], [6.245, 7.13, 15.574], [7.742, 4.132, 15.2], [5.382, 10.717, 17.276], [2.608, 4.996, 15.663], [9.332, 9.212, 15.166], [4.324, 9.611, 19.1], [2.607, 5.146, 21.099], [8.346, 4.213, 16.601], [5.587, 7.265, 20.022], [4.428, 4.136, 15.098], [3.613, 2.575, 16.288], [0.707, 10.008, 15.993], [4.522, 5.985, 13.92], [7.536, 8.506, 15.069], [1.67, 5.462, 16.757], [7.523, 5.582, 14.709], [6.398, 3.396, 15.134], [1.843, 4.482, 17.988], [7.285, 2.184, 19.734], [2.032, 1.082, 15.795], [0.603, 2.184, 15.017], [2.066, 6.889, 17.216], [5.07, 8.135, 17.229], [10.156, 1.953, 12.538], [3.973, 7.394, 13.656], [4.485, 9.499, 17.535]]}, "run_times": ["melt and quench of 2 cells with the learned potential PET-MAD, 64 runs (170 atoms): 2,089 to 5,265 s each on 4 vCPUs (AMD EPYC, Intel Xeon).", "r²SCAN relaxation, 128 runs (170 atoms): 126 to 1,198 s each on 16 vCPUs (AMD EPYC, Intel Xeon).", "HSE06 single point, 4 runs (170 atoms): 763 to 935 s each on 16 vCPUs (Intel Xeon)."]}